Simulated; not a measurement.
{"formula": "Nb2PdS6", "space_group": "C2/m", "property": "Seebeck coefficient against doping and temperature", "of": {"carriers": "electrons"}, "method": {"name": "Boltzmann equation at a constant relaxation time, on HSE06's bands with spin–orbit coupling, as our own script fitted them to its levels and r²SCAN's", "program": "The DFT code and BoltzTraP2 26.3.1", "known_error": "In our tests on five undoped semimetals at 300 K, it had the wrong sign in two, and missed the measured coefficients by 8 to 79 μV/K, while it gave another, Fe₂VAl, a false gap of about 1 eV. In later tests with the DFT code on ScAs and WSi₂, whose bands overlap by over 1 eV, it had the right signs, and missed their small coefficients by up to 7 μV/K. Our only test on a doped crystal whose bands overlap by over 0.1 eV in r²SCAN was Cu₃SbSe₄, which is really a semiconductor, and there it missed measured coefficients by up to 370 μV/K. Our checks add no k-points between the lines that a note describes, so a value can occasionally be off by several times what they show, above all where many bands cross near an edge, as in a supercell."}, "notes": ["Each mass is that of one parabolic band with as many electrons and the same conductivity or Seebeck coefficient. Those are of the electrons alone, and count the undoped crystal's own among them.", "While one sign of carrier conducts, the coefficient depends on how the relaxation time changes with energy, and not on its length. The second set of values has scattering in proportion to the density of states, which in doped crystals missed measurements by more, nearly always falling short, and sometimes had the wrong sign.", "Doping only moves the Fermi level in the static crystal's bands, which is crude at 10²¹ per cm³. Phonon drag and polarons are left out, and whether the crystal can be so doped or so heated isn't calculated."], "caution": "Some of these results are doubtful; see the notes after them.", "values": {"net_doping_per_cm3": [1e+18, 1e+19, 1e+20, 1e+21], "seebeck_coefficient_microvolt_per_K": {"300 K": [-26, -52, -151, -28], "600 K": [-5, -13, -81, -59], "900 K": [1, -4, -43, -80]}, "seebeck_coefficient_with_scattering_by_density_of_states_microvolt_per_K": {"300 K": [78, 74, -27, -26], "600 K": [63, 60, 20, -50], "900 K": [58, 56, 33, -58]}, "seebeck_coefficient_by_axis_microvolt_per_K": {"best conducting": {"300 K": [-32, -59, -155, -27], "600 K": [-11, -19, -87, -57], "900 K": [-3, -8, -47, -77]}, "second": {"300 K": [7, -17, -126, -35], "600 K": [38, 31, -36, -74], "900 K": [34, 31, -6, -97]}, "third": {"300 K": [null, null, null, null], "600 K": [null, null, null, null], "900 K": [null, null, null, null]}}, "conductivity_over_relaxation_time_1e18_per_ohm_m_s": {"300 K": [4.2, 4.2, 7.5, 50], "600 K": [11, 11, 12, 49], "900 K": [18, 18, 18, 48]}, "conductivity_over_relaxation_time_by_axis_1e18_per_ohm_m_s": {"best conducting": {"300 K": [11, 11, 20, 140], "600 K": [28, 28, 32, 130], "900 K": [46, 46, 48, 130]}, "second": {"300 K": [1.5, 1.5, 2.4, 12], "600 K": [3.9, 3.8, 3.8, 13], "900 K": [6.2, 6.1, 5.9, 14]}, "third": {"300 K": [null, null, null, null], "600 K": [null, null, null, null], "900 K": [null, null, null, null]}}, "undoped_seebeck_coefficient_microvolt_per_K": {"300 K": -23, "600 K": -4, "900 K": 1}, "undoped_seebeck_coefficient_with_scattering_by_density_of_states_microvolt_per_K": {"300 K": 79, "600 K": 63, "900 K": 58}, "undoped_seebeck_coefficient_by_axis_microvolt_per_K": {"best conducting": {"300 K": -29, "600 K": -10, "900 K": -3}, "second": {"300 K": 10, "600 K": 39, "900 K": 34}, "third": {"300 K": null, "600 K": null, "900 K": null}}, "undoped_conductivity_over_relaxation_time_1e18_per_ohm_m_s": {"300 K": 4.2, "600 K": 11, "900 K": 18}, "undoped_conductivity_over_relaxation_time_by_axis_1e18_per_ohm_m_s": {"best conducting": {"300 K": 11, "600 K": 28, "900 K": 46}, "second": {"300 K": 1.5, "600 K": 3.9, "900 K": 6.2}, "third": {"300 K": null, "600 K": null, "900 K": null}}, "undoped_carriers_of_each_sign_per_cm3": {"300 K": 2.7e+19, "600 K": 7.6e+19, "900 K": 1.3e+20}, "fermi_level_above_the_conduction_band_bottom_eV": {"300 K": [-0.04, -0.03, 0.0, 0.18], "600 K": [-0.06, -0.06, -0.02, 0.18], "900 K": [-0.08, -0.08, -0.04, 0.17]}, "conductivity_mass_in_electron_masses": {"300 K": [0.44, 0.44, 0.45, 0.56], "600 K": [0.49, 0.49, 0.49, 0.57], "900 K": [0.52, 0.52, 0.53, 0.59]}, "seebeck_mass_in_electron_masses": {"300 K": [2.3, 2.2, 2.1, 0.94], "600 K": [1.6, 1.6, 1.6, 1.0], "900 K": [1.4, 1.4, 1.3, 1.0]}, "highest_power_factor_over_relaxation_time_1e10_W_per_m_K2_s": {"300 K": 22, "600 K": 29, "900 K": 34}, "doping_at_that_power_factor_per_cm3": {"300 K": 2e+20, "600 K": 4e+20, "900 K": 7e+20}, "seebeck_coefficient_at_that_power_factor_microvolt_per_K": {"300 K": -127, "600 K": -107, "900 K": -95}, "with_a_coefficient_of_at_least_100_microvolt_per_K": {"highest_power_factor_over_relaxation_time_1e10_W_per_m_K2_s": {"900 K": 33}, "doping_at_that_power_factor_per_cm3": {"900 K": 6e+20}, "seebeck_coefficient_at_that_power_factor_microvolt_per_K": {"900 K": -100}}, "gap_of_these_bands_eV": 0.01}, "structure": {"cell": {"a": 11.886, "b": 3.28, "c": 9.978, "beta": 115.8}, "sites": [["Pd", "2a", 0, 0, 0], ["Nb", "4i", 0.3157, 0, 0.7076], ["S", "4i", 0.0114, 0, 0.2402], ["S", "4i", 0.2174, 0, 0.1263], ["S", "4i", 0.34, 0, 0.4596]], "relaxed_in": "r²SCAN+rVV10", "starting_structure": "a calculated one from the Materials Project"}, "ground_state": {"method": "r²SCAN+rVV10", "program": "dft", "energy_above_hull_meV_per_atom": 0, "magnetic_order": "none"}, "notes_on_the_results": {"notes": ["The bands are r²SCAN's, corrected by a fit to HSE06's own levels at 45 k-points. Near the edges the fit misses a point that is left out of it by about 4 meV, on average.", "The bands have next to no gap or overlap, against an overlap of 0.30 eV in r²SCAN with spin–orbit coupling. A narrow gap or an overlap can change much with the method, and these results with it.", "Within 0.3 eV of their bottom, the conduction bands have minima at a point near k = (0.26, 0.48, 0.33) (2 valleys) and at a point near k = (0.48, 0, −0.18) (2 valleys, 0.15 eV higher). Here k is in the reciprocal axes of the conventional cell. Valleys with a barrier of under 15 meV between them count as one. Where two bands cross, the interpolation can make the crossing look like a valley.", "The sums count the calculated bands' states within 1.2 eV of the band edges, with BoltzTraP2's limit on the Fermi function's argument (fd._FD_XMAX) set to 60. For the second set, our script finds the mean squared velocity at each energy in bins of 0.005 meV, on up to eight randomly shifted k-meshes.", "BoltzTraP2 interpolated the bands from 1,716 k-points that symmetry leaves distinct, and misses further points near the edges by about 1 meV. The crystal's lattice planes lie up to 9.0 Å apart, so each k-point near a band edge was put on a line of 12 across the zone, at right angles to those planes. As a check, the sums were repeated with lines of half as many, and with a Fourier series that is smoother from one line to the next, and on a coarser mesh of the interpolated bands, each time with other random shifts. That changes the given tables of Seebeck coefficients and conductivities by 3% or less, with a coefficient's size taken as at least 86 μV/K and at most 500. The values along an axis are null wherever it conducts under 2% as well as the best, since the fit's errors of a few meV can exceed the bands' own dispersion along it.", "If the real crystal has a gap, even HSE06 may leave it too narrow or closed, since the structure was relaxed without one, which can move the bonds that set it.", "The undoped crystal's own electrons and holes change the coefficient by 10 μV/K or more up to 10²⁰ per cm³ at 300 K, up to 10²⁰ at 600 K and up to 10²⁰ at 900 K, and the second set's often at heavier doping and lower temperature too. Those values, of which some even have their sign reversed, hang on the gap, and on giving electrons and holes the same relaxation time.", "The undoped values hang on the gap, and the coefficient above all on the assumption that electrons and holes have the same relaxation time. At 300 and 600 K the two sets disagree even in its sign, so the bands alone don't settle it.", "The values without an axis are for grains of all orientations side by side. In so low a symmetry the axes are the conductivity's principal ones, which are found anew at each doping and temperature. It can conduct under 5% as well along the third as it does at best, so the coefficient there is of little use, and a few carriers of the other sign can set it.", "The highest power factor is sought among the dopings of 10¹⁷ to 10²¹ per cm³ that give the coefficient the carriers' own sign, and leave the Fermi level within 0.5 eV of the gap. At 900 K its coefficient is under 100 μV/K in size, so the carriers' own conduction of heat would leave a poor thermoelectric."]}, "run_times": {"this_property": ["r²SCAN single point (9 atoms, 54 k-points): 8 s on 4 vCPUs (AMD EPYC).", "r²SCAN single point (9 atoms, 525 k-points): 8 s on 16 vCPUs (AMD EPYC).", "r²SCAN single point with band energies, 3 runs (9 atoms, 288 k-points): from 7 s (bands at 68 k-points) to 22 s (bands at 1,215 k-points) on 16 vCPUs (AMD EPYC), summing to 41 s.", "r²SCAN single point with band energies (9 atoms, 288 k-points, bands at 30 k-points): 17 s on 4 vCPUs (AMD EPYC).", "r²SCAN+SOC single point with band energies, 10 runs (9 atoms, 400 k-points): from 19 s (bands at 13 k-points) to 43 s (bands at 122 k-points) on 16 vCPUs (AMD EPYC), summing to 5.2 min.", "Gaussian-process model of a hybrid's correction to the bands, 3 runs: 1 s each on 4 vCPUs (Intel Xeon), summing to 3 s.", "HSE06+SOC single point with band energies, 2 runs (9 atoms, 36 k-points, light settings): 74 s (bands at 14 k-points) and 1.8 min (bands at 18 k-points) on 16 vCPUs (AMD EPYC).", "r²SCAN+SOC single point with band energies, 7 runs (9 atoms, 400 k-points): from 28 s (bands at 163 k-points) to 66 s (bands at 162 k-points) on 16 vCPUs (Intel Xeon), summing to 5.1 min.", "BoltzTraP2, band interpolation and Boltzmann transport, 3 runs (9 atoms, 5 bands): from 80 s (1,380 irreducible k-points) to 2.1 min (1,716 irreducible k-points) on 16 vCPUs (AMD EPYC), summing to 5.5 min.", "BoltzTraP2, band interpolation and Boltzmann transport (9 atoms, 5 bands, 1,716 irreducible k-points): 46 s on 4 vCPUs (AMD EPYC).", "BoltzTraP2, band interpolation and search for valleys (9 atoms, 5 bands, 583 irreducible k-points): 34 s on 4 vCPUs (Intel Xeon).", "Together these used 5.4 vCPU-hours."]}}